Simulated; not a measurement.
{"formula": "CsNaSnO3", "space_group": "Cmcm", "property": "core-level binding energy in X-ray photoemission", "of": {"line": "O 1s"}, "method": {"name": "HSE06 without the valence electrons' spin–orbit coupling, with a core electron taken out of one atom in a supercell of 36 atoms, and the valence electrons relaxed (ΔSCF)", "program": "dft", "known_error": "In our tests without moments, this calculation in HSE06 missed 25 measured lines of B to Ti by 0.45 eV on average, mostly on the low side."}, "notes": ["The hole leaves the supercell charged. The DFT code adds 0.75 eV for its periodic images, with the electrons' permittivity of 3.0 to 3.5 that it gives in r²SCAN.", "Counted from the valence band's top, an energy tells as much of that top as of the atom's charge, and a spectrum that is counted from the Fermi level would lie higher.", "The sites of O are numbered as the structure lists them, and a value without a site is the mean over its atoms.", "The energies are the calculation's own, with no measured line to set their scale. In the supercell, the DFT code's search for a lower state of the electrons was off. Satellites, vibrations and surfaces are left out.", "The remaining notes are on the crystal's structure and ground state.", "The gap in r²SCAN is typically 20 to 30% too narrow, by our tests."], "values": {"binding_energy_from_the_valence_band_top_eV": 526.71, "binding_energy_from_the_valence_band_top_by_site_eV": {"O1": 526.08, "O2": 527.02}, "counted_from": "the valence band's top"}, "structure": {"cell": {"a": 6.118, "b": 11.572, "c": 5.837}, "sites": [["Cs", "4c", 0, 0.2311, 0.25], ["Na", "4c", 0, 0.9217, 0.25], ["Sn", "4c", 0, 0.5541, 0.25], ["O", "4c", 0, 0.7212, 0.25], ["O", "8e", 0.2811, 0, 0]], "relaxed_in": "r²SCAN", "starting_structure": "a calculated one from the Open Quantum Materials Database"}, "ground_state": {"method": "r²SCAN", "program": "dft", "energy_above_hull_meV_per_atom": 48, "magnetic_order": "none"}, "notes_on_the_results": {"notes": ["The same calculation in plain r²SCAN gives a mean of 528.20 eV. Part of that difference is the core's own, and alike in all of the element's crystals.", "The remaining notes are on the crystal's structure and ground state.", "The crystal's relaxation began in space group C2/c with 12 atoms in the primitive cell, and ended within 0.03 Å of the higher symmetry of space group Cmcm."]}, "run_times": {"this_property": ["HSE06 single point (12 atoms, 3×3×3 k-mesh): 12 s on 16 vCPUs (Intel Xeon).", "r²SCAN DFPT permittivity and Born charges with their ground state (12 atoms, 90 k-points, further k-points of its own for the field's response): 31 s on 16 vCPUs (Intel Xeon).", "pydefect, image-charge correction: 2 s on 4 vCPUs (AMD EPYC).", "HSE06 ΔSCF core-level binding energy from a ground state and a spin-polarised core-hole run, 2 runs (36 atoms, 9 k-points): 7.3 to 11 min each on 16 vCPUs (Intel Xeon).", "r²SCAN single point (12 atoms, 3×3×3 k-mesh): 6 s on 4 vCPUs (Intel Xeon).", "r²SCAN ΔSCF core-level binding energy from a ground state and a spin-polarised core-hole run, 2 runs (36 atoms, 9 k-points): 62 to 66 s each on 16 vCPUs (Intel Xeon).", "Together these used 5.8 vCPU-hours."]}}